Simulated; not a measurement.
{"material": "amorphous SiO₂/largely crystalline HfO₂ with an oxide layer of 75% Ti and 25% Tc", "family": "dipole layers between amorphous silica and largely crystalline hafnia", "design": {"dopant": "Tc", "codopant": "Ti", "share": 75}, "added_cations_1e14_per_cm2": {"Tc": 1.81, "Ti": 5.44}, "method": "Learned potentials made this structure. NEP89 quenched the two films, and PET-MAD relaxed them, and then, with every mass set to 25 u, melted the middle of the stack at 5000 K, held it at 3200 K for 4.5 ps, cooled it to 1400 K in 9 ps and then to 100 K, and relaxed it. r²SCAN at 500 eV (PAW, Γ point, dipole correction) then relaxed it for up to 12 steps, towards 0.12 eV/Å. Atoms tagged 0 stayed where the potentials put them, and those tagged 2 moved as one body. The undoped stacks' and crystalline oxides' values were calculated beforehand in the DFT code, with the same PAW files. A threshold shift is the vacuum step of a blank, which is the same stack with a layer of HfO₂, less this stack's. In trials with Tc alone, no chain of bonds joined the silica to the hafnia in 8 of 11 cells. The shift of such a cell is that of two separate faces with the oxide between them, and not of a bonded gate stack.", "check_against_measurements": "This method missed its check: for six elements, differences between mean shifts were 0.32 V off, where 0.25 was allowed and predicting no change gives 0.44. That supports a large change's direction, and not its size. The other quantities are unchecked. No measured shift was compared for Tc. Measured with Ti alone, in other stacks: about +0.25 V for 1 nm of its oxide (Maeng et al., Applied Physics Letters 96, 082905, 2010).", "limits": "There is no silicon channel, gate metal or fixed charge, and the layer was put at the interface by hand. The potentials have no explicit long-range electrostatics. PET-MAD's energies favour large dipoles more than r²SCAN's do, so it probably exaggerates differences between layers. The slab's free faces can set its gap. The melt's height is fixed by an assumed volume for each oxide, which the added thickness mostly repeats.", "note": "This is one small glass. Its step scatters from glass to glass by 0.6 to 1.2 V, depending on the layer, so only the mean of many is a prediction. A state's shares are as the DFT code divides it among the atoms, and another division would give other shares.", "zero_of_the_shifts": "The blank only adds HfO₂ to HfO₂, which should shift nothing, yet its vacuum step lies 0.26 ± 0.05 V from that of the stack with no layer, for an unknown cause. So the zero of these shifts is unsure by about that much, and those from the blank were mostly more negative than the measured ones.", "threshold_shift_of_all_cells_V": {"mean": -0.349, "standard_error": 0.079, "cells": 114, "mean_from_the_stack_with_no_layer": -0.101}, "r2SCAN": {"vacuum_step_hafnia_less_silica_eV": -1.264, "slab_gap_eV": 1.306, "highest_filled_state_shares": {"O": 0.95, "Si": 0.0, "Hf": 0.04, "Tc": 0.0, "Ti": 0.0}, "lowest_empty_state_shares": {"O": 0.45, "Si": 0.0, "Hf": 0.03, "Tc": 0.51, "Ti": 0.01}, "threshold_shift_V": -0.376, "largest_force_left_eV_per_angstrom": 0.063, "dopants": {"Tc": {"effective_coordination_number": 4.43, "oxygen_bond_angstrom": 1.771, "share_of_its_oxygens_on_Si": 0.0, "share_of_its_oxygens_on_Hf": 0.67}, "Ti": {"effective_coordination_number": 4.06, "oxygen_bond_angstrom": 1.857, "share_of_its_oxygens_on_Si": 0.19, "share_of_its_oxygens_on_Hf": 0.52}}, "Si_O_Si_bridges": 44, "oxygens_on_one_Si": 8, "O_O_bonds": 0}, "HSE06_on_that_structure": {"vacuum_step_hafnia_less_silica_eV": -1.348, "slab_gap_eV": 2.226}, "structure_from_the_learned_potentials": {"cell_angstrom": [10.5, 10.5, 30.0], "elements": "O O Si O Si O Si O O O O Si O Si O O Si O O O O O O Si O O O O Si O O O Si Si Si O O Si O O Si O Si O O Si Si O O Si O Si Si O Si Si O O O O O O O O O O O Si O O Si Si O O Hf Hf O O O Hf Hf O O O O Hf Hf O Hf O Hf Hf O O O O O O O Hf Hf O O O O O O O O O Hf Hf O O O Hf Hf O O Hf O Hf O O O O Hf O Hf Hf O Hf Hf O O O O O Hf O Hf O O O O O Tc Ti O O Tc Ti Ti O O O O O Ti O O Ti O O O Ti O O O O O", "tags": "000011001110110101010000001100001000010110110011101011110100011001001010111221221112122122212111212211112111122112121222212221112221122212121221111111111111111111111111111", "positions_angstrom": [[2.664, 7.051, 7.582], [5.564, 3.476, 8.053], [6.219, 0.589, 7.083], [2.446, 10.055, 8.993], [4.828, 2.134, 11.376], [7.958, 0.18, 10.691], [6.163, 3.412, 6.553], [1.375, 8.033, 5.549], [9.528, 9.997, 12.711], [6.718, 6.673, 10.145], [0.073, 7.742, 12.102], [8.824, 4.387, 7.371], [5.359, 5.799, 12.171], [6.336, 8.549, 13.338], [7.292, 1.156, 8.195], [0.266, 5.236, 11.15], [5.41, 6.345, 6.059], [4.136, 7.028, 9.983], [6.736, 7.254, 5.75], [1.55, 9.935, 12.857], [0.376, 8.959, 7.801], [8.032, 5.595, 8.051], [9.531, 3.603, 8.611], [0.558, 3.048, 8.633], [3.46, 4.846, 8.632], [6.916, 9.828, 6.349], [5.47, 8.486, 14.674], [7.624, 2.748, 10.453], [0.179, 8.973, 6.202], [4.008, 6.889, 5.365], [3.392, 2.081, 8.654], [5.607, 4.732, 5.736], [1.209, 3.914, 11.538], [7.649, 8.38, 6.541], [3.836, 6.4, 8.509], [9.908, 4.815, 6.23], [5.872, 1.86, 6.086], [0.315, 9.389, 11.982], [5.21, 6.528, 7.658], [1.308, 7.532, 9.833], [7.472, 2.953, 12.076], [7.77, 8.082, 8.151], [5.39, 6.968, 11.017], [9.272, 6.956, 9.958], [9.162, 8.438, 5.903], [3.307, 0.58, 8.031], [7.93, 6.807, 9.105], [8.308, 5.891, 15.653], [7.868, 4.413, 12.647], [0.934, 4.253, 6.125], [4.475, 3.46, 10.504], [4.21, 3.451, 8.917], [7.14, 1.299, 9.825], [7.029, 9.988, 13.155], [1.164, 9.069, 9.209], [8.18, 0.236, 12.314], [0.987, 2.714, 5.503], [5.593, 1.134, 10.316], [1.383, 4.032, 7.654], [1.86, 5.415, 5.492], [4.829, 0.07, 7.779], [1.234, 3.134, 10.09], [5.91, 2.684, 12.469], [2.594, 0.757, 6.576], [7.766, 3.491, 6.571], [3.59, 1.389, 12.027], [0.278, 0.039, 5.696], [2.464, 6.873, 5.962], [0.34, 9.797, 10.413], [0.528, 1.597, 7.885], [0.155, 6.793, 10.752], [1.073, 1.298, 6.355], [10.358, 8.204, 15.141], [7.468, 3.629, 20.545], [6.008, 6.94, 19.333], [2.432, 8.715, 24.214], [0.962, 8.718, 22.82], [7.564, 0.086, 20.716], [8.933, 8.726, 22.613], [2.434, 1.713, 24.213], [6.05, 0.138, 19.137], [7.195, 1.795, 18.901], [5.909, 6.879, 17.123], [1.286, 10.466, 24.635], [7.604, 6.854, 20.67], [2.433, 5.211, 24.211], [10.35, 3.464, 23.098], [4.759, 5.22, 19.175], [7.687, 5.217, 24.198], [3.731, 6.964, 24.584], [5.096, 6.966, 23.108], [3.367, 1.741, 20.566], [3.73, 10.464, 24.589], [5.564, 10.266, 17.239], [1.943, 5.637, 18.898], [5.54, 8.305, 11.923], [8.933, 1.716, 22.616], [8.315, 1.776, 12.792], [0.965, 5.214, 22.815], [5.094, 10.465, 23.111], [3.325, 5.068, 20.542], [7.35, 5.234, 18.547], [2.444, 0.24, 15.035], [10.213, 6.91, 20.972], [3.679, 8.719, 22.628], [3.772, 2.636, 14.449], [2.941, 8.365, 16.305], [2.314, 3.37, 20.373], [3.1, 2.979, 17.031], [6.208, 8.717, 22.815], [5.097, 3.464, 23.108], [8.661, 1.845, 20.459], [9.948, 3.529, 20.952], [6.211, 1.714, 22.821], [4.444, 8.35, 18.807], [10.352, 6.966, 23.097], [3.404, 8.711, 20.462], [8.984, 6.969, 24.566], [6.54, 10.463, 24.633], [7.686, 8.717, 24.2], [8.936, 5.218, 22.613], [8.495, 8.792, 20.525], [1.286, 3.466, 24.635], [8.982, 10.468, 24.576], [3.682, 1.712, 22.627], [2.22, 6.955, 20.882], [1.798, 8.897, 14.827], [3.084, 5.118, 15.278], [7.688, 1.714, 24.204], [10.348, 10.468, 23.101], [3.731, 3.461, 24.584], [5.94, 3.444, 19.156], [4.839, 8.594, 16.605], [6.211, 5.217, 22.814], [6.541, 3.469, 24.629], [1.289, 6.963, 24.629], [10.116, 10.408, 21.046], [8.981, 3.467, 24.569], [8.797, 5.166, 20.423], [3.682, 5.212, 22.628], [2.286, 1.495, 13.507], [0.964, 1.717, 22.819], [6.542, 6.967, 24.628], [9.892, 1.268, 19.001], [4.645, 1.783, 19.055], [6.987, 8.747, 19.119], [0.887, 6.935, 19.425], [9.429, 6.834, 14.509], [2.214, 0.023, 20.222], [5.757, 3.814, 17.043], [1.493, 2.302, 16.884], [6.841, 5.372, 16.719], [6.646, 5.535, 13.394], [9.985, 6.04, 18.783], [1.729, 8.358, 18.852], [0.249, 5.687, 14.181], [2.479, 7.378, 13.685], [4.801, 3.444, 21.004], [4.288, 3.821, 15.606], [1.413, 0.733, 17.637], [4.759, 10.341, 20.863], [2.099, 5.673, 13.837], [7.495, 7.281, 13.459], [9.887, 8.83, 19.081], [0.918, 2.717, 12.584], [0.421, 10.371, 19.364], [0.471, 3.323, 17.716], [2.432, 4.732, 12.279], [0.971, 2.369, 15.246], [5.842, 4.946, 14.886], [4.811, 7.086, 21.003]]}, "structure_after_r2SCAN": {"cell_angstrom": [10.5, 10.5, 30.0], "elements": "O O Si O Si O Si O O O O Si O Si O O Si O O O O O O Si O O O O Si O O O Si Si Si O O Si O O Si O Si O O Si Si O O Si O Si Si O Si Si O O O O O O O O O O O Si O O Si Si O O Hf Hf O O O Hf Hf O O O O Hf Hf O Hf O Hf Hf O O O O O O O Hf Hf O O O O O O O O O Hf Hf O O O Hf Hf O O Hf O Hf O O O O Hf O Hf Hf O Hf Hf O O O O O Hf O Hf O O O O O Tc Ti O O Tc Ti Ti O O O O O Ti O O Ti O O O Ti O O O O O", "tags": "000011001110110101010000001100001000010110110011101011110100011001001010111221221112122122212111212211112111122112121222212221112221122212121221111111111111111111111111111", "positions_angstrom": [[2.664, 7.051, 7.582], [5.564, 3.476, 8.053], [6.219, 0.589, 7.083], [2.446, 10.055, 8.993], [4.861, 2.157, 11.367], [8.001, 0.27, 10.671], [6.163, 3.412, 6.553], [1.375, 8.033, 5.549], [9.472, 10.053, 12.704], [6.7, 6.629, 10.1], [-0.009, 7.795, 12.108], [8.824, 4.387, 7.371], [5.417, 6.014, 12.226], [6.404, 8.68, 13.118], [7.292, 1.156, 8.195], [0.275, 5.283, 11.155], [5.41, 6.345, 6.059], [4.123, 7.052, 9.97], [6.736, 7.254, 5.75], [1.497, 10.027, 12.75], [0.376, 8.959, 7.801], [8.032, 5.595, 8.051], [9.531, 3.603, 8.611], [0.558, 3.048, 8.633], [3.46, 4.846, 8.632], [6.916, 9.828, 6.349], [5.52, 8.4, 14.417], [7.588, 2.818, 10.378], [0.179, 8.973, 6.202], [4.008, 6.889, 5.365], [3.392, 2.081, 8.654], [5.607, 4.732, 5.736], [1.246, 3.97, 11.506], [7.649, 8.38, 6.541], [3.836, 6.4, 8.509], [9.908, 4.815, 6.23], [5.872, 1.86, 6.086], [0.24, 9.468, 11.936], [5.21, 6.528, 7.658], [1.302, 7.579, 9.867], [7.481, 3.061, 11.996], [7.77, 8.082, 8.151], [5.407, 7.058, 10.966], [9.259, 6.973, 9.952], [9.162, 8.438, 5.903], [3.307, 0.58, 8.031], [7.922, 6.804, 9.093], [8.27, 5.966, 15.128], [7.888, 4.55, 12.47], [0.934, 4.253, 6.125], [4.491, 3.475, 10.497], [4.21, 3.451, 8.917], [7.137, 1.343, 9.803], [6.966, 10.191, 13.103], [1.15, 9.097, 9.204], [8.177, 0.377, 12.291], [0.987, 2.714, 5.503], [5.602, 1.148, 10.307], [1.383, 4.032, 7.654], [1.86, 5.415, 5.492], [4.829, 0.07, 7.779], [1.215, 3.136, 10.095], [5.953, 2.72, 12.442], [2.594, 0.757, 6.576], [7.766, 3.491, 6.571], [3.621, 1.416, 12.021], [0.278, 0.039, 5.696], [2.464, 6.873, 5.962], [0.26, 9.822, 10.363], [0.528, 1.597, 7.885], [0.135, 6.828, 10.74], [1.073, 1.298, 6.355], [10.416, 8.317, 14.942], [7.489, 3.545, 20.199], [6.054, 6.875, 19.009], [2.412, 8.648, 23.847], [0.942, 8.651, 22.454], [7.59, 0.008, 20.353], [8.913, 8.659, 22.246], [2.414, 1.646, 23.847], [6.081, 0.061, 18.785], [7.242, 1.718, 18.538], [6.0, 6.819, 16.831], [1.267, 10.399, 24.268], [7.631, 6.786, 20.343], [2.413, 5.144, 23.845], [10.33, 3.397, 22.732], [4.821, 5.16, 18.824], [7.667, 5.149, 23.831], [3.711, 6.897, 24.217], [5.076, 6.898, 22.741], [3.37, 1.704, 20.182], [3.71, 10.397, 24.222], [5.622, 10.202, 16.897], [2.022, 5.783, 18.459], [5.617, 8.492, 11.693], [8.913, 1.648, 22.249], [8.384, 1.924, 12.718], [0.945, 5.147, 22.448], [5.074, 10.398, 22.744], [3.361, 5.039, 20.163], [7.469, 5.194, 18.228], [2.578, 0.197, 14.918], [10.214, 6.868, 20.618], [3.659, 8.652, 22.261], [3.75, 2.722, 14.394], [2.978, 8.247, 16.08], [2.338, 3.354, 19.91], [3.09, 3.438, 16.95], [6.189, 8.649, 22.448], [5.077, 3.397, 22.741], [8.71, 1.738, 20.052], [9.964, 3.446, 20.562], [6.191, 1.646, 22.455], [4.526, 8.31, 18.496], [10.332, 6.898, 22.73], [3.427, 8.671, 20.127], [8.964, 6.901, 24.199], [6.52, 10.396, 24.266], [7.666, 8.65, 23.833], [8.917, 5.15, 22.246], [8.53, 8.711, 20.157], [1.266, 3.398, 24.268], [8.962, 10.401, 24.21], [3.663, 1.645, 22.261], [2.181, 6.889, 20.568], [1.897, 8.904, 14.621], [3.272, 5.338, 15.043], [7.668, 1.647, 23.837], [10.328, 10.401, 22.734], [3.711, 3.394, 24.217], [5.975, 3.358, 18.813], [4.886, 8.517, 16.33], [6.191, 5.149, 22.447], [6.522, 3.402, 24.262], [1.269, 6.896, 24.262], [10.112, 10.346, 20.666], [8.961, 3.4, 24.202], [8.805, 5.074, 20.058], [3.663, 5.144, 22.261], [2.321, 1.531, 13.479], [0.945, 1.649, 22.452], [6.522, 6.9, 24.261], [9.906, 1.067, 18.557], [4.688, 1.72, 18.699], [7.062, 8.67, 18.756], [0.899, 6.955, 19.105], [9.601, 6.998, 14.14], [2.22, -0.03, 20.079], [5.87, 3.786, 16.759], [1.569, 2.586, 16.94], [6.974, 5.354, 16.39], [6.827, 5.74, 13.341], [10.035, 6.059, 18.42], [1.814, 8.457, 18.634], [0.434, 5.827, 14.013], [2.623, 7.522, 13.345], [4.781, 3.392, 20.639], [4.365, 3.957, 15.431], [1.809, 1.073, 17.778], [4.776, 10.284, 20.502], [2.28, 5.818, 13.596], [7.64, 7.516, 13.153], [9.991, 8.669, 18.742], [0.981, 2.842, 12.626], [0.532, 10.28, 19.06], [0.379, 3.509, 17.659], [2.537, 4.801, 12.08], [1.078, 2.338, 15.32], [5.928, 4.973, 14.7], [4.782, 6.993, 20.64]]}, "run_times": ["melt and quench of 2 cells with the learned potential PET-MAD, 64 runs (171 atoms): 2,274 to 5,690 s each on 4 vCPUs (AMD EPYC, Intel Xeon).", "r²SCAN relaxation, 128 runs (171 atoms): 137 to 883 s each on 16 vCPUs (AMD EPYC, Intel Xeon).", "HSE06 single point, 3 runs (171 atoms): 1,009 to 1,162 s each on 16 vCPUs (AMD EPYC)."]}